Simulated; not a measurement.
{"formula": "YVO4", "space_group": "I4_1/amd", "property": "relaxed structure and ground state", "method": {"name": "HSEsol", "program": "dft", "in_general": "The crystal is relaxed with density functional theory in a plane-wave PAW code, using HSEsol, a hybrid of PBEsol with a quarter of exact exchange at short range, with spin. DFT starts from a learned potential's guess (PET-MAD or PET-OMat) where that lies near the starting structure, and from the starting structure too where the guess goes far. A few collinear magnetic orders are tried wherever a moment survives, and the relaxation keeps the starting symmetry unless such an order lowers it. All this is at 0 K, for perfectly ordered crystals, without zero-point energy, spin–orbit coupling, a Hubbard U or long-range dispersion forces. Here r²SCAN relaxes each crystal first and searches its magnetic orders. HSEsol then relaxes it again on a coarser k-mesh, and its energy is corrected to the usual mesh by the change that r²SCAN shows between the two. In HSE06, where we tested it, that leaves an error of about 2 meV per atom in an insulator, and up to 20 in a metal. Where both functionals give a crystal no moments and a gap of over 0.15 eV, and r²SCAN shows that the coarser mesh displaces its structure, that is corrected in the same way.", "caveats": ["HSEsol keeps HSE06's screening length, which HSE06's authors chose partly by its agreement with 13 solids' measured band gaps, and this crystal may have been among them."]}, "structure": {"origin_choice": 2, "cell": {"a": 7.066, "c": 6.214}, "sites": [["Y", "4a", 0, 0.75, 0.125], ["V", "4b", 0, 0.25, 0.375], ["O", "16h", 0, 0.0665, 0.2014]], "relaxed_in": "HSEsol", "starting_structure": "a measured one from the Crystallography Open Database", "before_relaxation": {"space_group": "I4_1/amd", "origin_choice": 2, "cell": {"a": 7.118, "c": 6.289}, "sites": [["Y", "4a", 0, 0.75, 0.125], ["V", "4b", 0, 0.25, 0.375], ["O", "16h", 0, 0.0658, 0.2008]]}}, "values": {"volume_Å3_per_atom": 12.93, "density_g_per_cm3": 4.36, "formation_energy_eV_per_atom": -3.216, "band_gap_eV": 4.58, "least_direct_gap_eV": 4.58, "magnetic_order": "none"}, "measured": ["Measured at an unlisted temperature: a = 7.118 Å and c = 6.289 Å (Chakoumakos et al., Journal of Solid State Chemistry, 1994; COD 9009764). The relaxed volume is 2.6% smaller. In the measured cell, the relaxed fractional coordinates put every atom within 0.01 Å of its measured place."], "notes_on_the_results": {"notes": ["Relaxed YVO₄: space group I4_1/amd, 12 atoms in the primitive cell, 12.93 Å³ per atom, 4.36 g/cm³", "Neighbours: Y has 8 O (4 at 2.29 and 4 at 2.41 Å) [distorted YO₈ triangular dodecahedron]. V has 4 O at 1.69 Å [VO₄ tetrahedron, angles 100 to 114°]. O has 1 V at 1.69 Å and 2 Y at 2.29 and 2.41 Å. The shortest Y–V distance is 3.11 Å, Y–Y 3.86 Å and V–V 3.86 Å.", "Formation energy: −3.216 eV per atom, from hcp Y (space group P6_3/mmc, ferromagnetic in the lowest state that our search found in HSEsol, unlike the real metal), bcc V (space group Im-3m, ferromagnetic in the lowest state that our search found in HSEsol, unlike the real metal) and O₂ molecules.", "Magnetism: no moments.", "r²SCAN had relaxed the crystal to 13.31 Å³ per atom.", "Band gap (HSEsol): 4.58 eV, direct, at Γ. On this structure r²SCAN's gap is 3.48 eV, and direct."]}, "run_times": {"this_calculation": ["r²SCAN single point, 4 runs (12 atoms): from 2 s (3×3×3 k-mesh) to 13 s (4×4×4 k-mesh, spin-polarised) on 4 vCPUs (AMD EPYC), summing to 27 s.", "r²SCAN relaxation (12 atoms, 4×4×4 k-mesh, 5 steps): 21 s on 4 vCPUs (AMD EPYC).", "HSEsol relaxation (12 atoms, 3×3×3 k-mesh, 6 steps): 36 s on 16 vCPUs (AMD EPYC).", "r²SCAN single point with band energies, 3 runs (12 atoms, 4×4×4 k-mesh): from 3 s (bands at 9 k-points) to 6 s (bands at 60 k-points) on 4 vCPUs, summing to 14 s.", "HSEsol single point with band energies (12 atoms, 32 k-points, bands at 1 k-point): 10 s on 16 vCPUs (AMD EPYC).", "Together these used 16 vCPU-minutes."]}}